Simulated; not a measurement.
{"formula": "Mn6RhPt", "space_group": "P4/mmm", "property": "magnetocrystalline anisotropy and orbital moments", "method": {"name": "r²SCAN with spin–orbit coupling, in the projected form, by second variation, summed by tetrahedra", "program": "dft", "known_error": "On 20 ferromagnetic metals in our tests, given their measured structures and orders, it had the measured easy direction for 16 and the anisotropy constant within a factor of two for 10, but another order can reverse its sign. r²SCAN has no unique form for spins that can tilt. On 60 random magnets with small cells, in the DFT code but with smearing, older PAW data and coarser k-meshes, the spin–orbit part in its multicollinear form, which we trust less, differed from the projected form's by a median of 21%, and had the other sign for 6. In the projected form, second variation came within 10% of self-consistent runs for 56 of the 58 of those that had both."}, "notes": ["The anisotropy field is 2K/M, the magnetic hardness is √(K/μ₀M²), and the bound on the energy product is for a coercivity as large as that field.", "With so heavy an element, second variation can be a third off a self-consistent result.", "The anisotropy is for 0 K, and includes the dipolar energy. We haven't tested the orbital moments against measurements.", "The remaining notes are on the crystal's structure and ground state.", "r²SCAN can give a metal moments that are too large, or that the real one lacks, and can choose the wrong order.", "r²SCAN's large moments on Mn made several metals' volumes over 5% too large in our tests."], "caution": "The crystal's structure or ground state is in some doubt; see the notes after the results.", "structure": {"cell": {"a": 3.842, "c": 7.692}, "sites": [["Mn", "1a", 0, 0, 0], ["Mn", "1b", 0, 0, 0.5], ["Mn", "4i", 0, 0.5, 0.2472], ["Rh", "1c", 0.5, 0.5, 0], ["Pt", "1d", 0.5, 0.5, 0.5]], "relaxed_in": "r²SCAN", "starting_structure": "a calculated one from the Materials Project"}, "values": {"anisotropy_constant_MJ_per_m3": 6.11, "anisotropy_energy_meV_per_magnetic_atom": 0.72, "easy_axis": "a", "hard_axis": "b", "direction_is_clear_of_the_k_point_error": true, "anisotropy_field_T": 21, "magnetic_hardness_parameter": 3.79, "bound_on_the_energy_product_kJ_per_m3": 106, "spin_magnetisation_T": 0.73, "orbital_moments_μB": {"spins along a": {"Mn1": 0.011, "Mn2": 0.018, "Mn3": 0.014, "Rh": 0.017, "Pt": 0.029}, "spins along c": {"Mn1": 0.013, "Mn2": 0.015, "Mn3": 0.016, "Rh": 0.003, "Pt": 0.02}}}, "ground_state": {"method": "r²SCAN", "program": "dft", "energy_above_hull_meV_per_atom": null, "magnetic_order": "ferrimagnetic"}, "notes_on_the_results": {"notes": ["In the calculated order, spins are opposed in half of the Mn1–Mn3 pairs at 2.70 Å and in all of the Mn3–Mn3 pairs at 2.72 Å. An element's sites are numbered as they come in the structure. The real crystal's pattern can be another.", "Spin–orbit coupling is added to the collinear state by second variation. In r²SCAN the spin moments within atomic spheres are Mn1 3.71; Mn2 3.70; Mn3 3.71 and −3.93; Rh 0.15; Pt 0.09 μB.", "The easiest direction is a. Spins along c cost 0.72 meV per magnetic atom more, and along b, the hardest, 0.77. The barrier between the first two is K = 6.11 MJ/m³, to within about 0.16 from the k-points and how they are summed. The order has less symmetry than the crystal, and these directions are for one of its domains.", "In meV per magnetic atom, the energy along c less that along a is made of +0.81 from spin–orbit coupling in second variation with smearing, +0.02 from removing the smearing and −0.12 from the dipolar fields between the atoms (without a sample's shape). Half the change in each element's spin–orbit energy is Mn +0.06, Rh +0.14, Pt +0.58. That splits what two elements cause together equally between them, and would add up to the first part if second order were exact.", "Orbital moments are means over a site's atoms, projected on orthogonalised (Löwdin) atomic orbitals, in second variation, and positive where parallel to the atom's spin.", "The dipolar part is summed over the spin density of the run without spin–orbit coupling. It leaves out each atom's field on itself, taking an atom to be all the points that lie nearest to it. With touching spheres as the atoms, it would be −0.11 meV per magnetic atom, in place of −0.12.", "In its projected form, r²SCAN sees the spin density only along the direction that is being tested, so a tilt of the spins away from that direction has no exchange field.", "The finest k-mesh has 3,920 points. The directions' energies are summed on it by tetrahedra, which have no smearing but converge more slowly with the k-mesh. The density, the spin and orbital moments and the elements' shares have a Gaussian smearing of 0.1 eV. The PAW data and the cutoff, of 627 eV, are the defaults of the DFT code.", "The remaining notes are on the crystal's structure and ground state.", "A non-collinear magnetic order, of which none was calculated, is likely to be lower.", "In its magnetic order, a distortion strains the crystal by up to 0.3%, which is averaged out in the structure that is given.", "The energy above the hull isn't given."]}, "run_times": {"this_property": ["r²SCAN single point (8 atoms, 490 k-points, spin-polarised): 37 s on 4 vCPUs (Intel Xeon).", "NumPy and SciPy, dipolar sum over the spin density: 4 s on 4 vCPUs (Intel Xeon).", "r²SCAN single point with force-theorem magnetic anisotropy, continued from the converged state (8 atoms, 490 k-points, 3,920-point k-mesh for the non-self-consistent bands, spin-polarised): 6.6 min on 4 vCPUs (Intel Xeon).", "Together these used 29 vCPU-minutes."]}}